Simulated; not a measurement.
{"formula": "CrFe2Rh", "space_group": "I4/mmm", "property": "surface energy and work function", "of": {"face": "(0 0 1)", "terminations": ["2 Fe, with CrRh at 1.87 Å beneath it as cut", "CrRh, with 2 Fe at 1.87 Å beneath it as cut"]}, "method": {"name": "r²SCAN on a slab", "program": "dft", "known_error": "In our r²SCAN tests on four faces of Fe and Ni, work functions were 0.25 to 1.0 eV too low, and Fe's mean surface energy matched measurement; other magnets' are untested."}, "notes": ["The slab was started in the crystal's magnetic order, and no other was tried at the face.", "The surface stress is rough: in our test on one face of a metal, it went from 0.8 to 1.9 N/m with the mesh and the thickness.", "The moments are sizes, for each element's outermost atoms, however deep those lie. Each is within a sphere whose radius is about 0.4 of its atom's shortest bond, so a change in that bond at the face changes the value by that alone.", "The cut breaks 28.9 Cr–Fe (2.64 Å) and 28.9 Fe–Rh (2.64 Å) bonds per nm², for the two new faces together.", "The slab's two sides differ, so its energy and stress are their means, and any pair of numbers is in the order of the terminations.", "The slab is bare and stoichiometric. A learned potential (PET-OMat) chose its cut and starting positions, from which r²SCAN relaxed it, with its middle held. A reconstruction may have been missed, and no other thickness was tried.", "The remaining notes are on the crystal's structure and ground state.", "r²SCAN puts the magnetic metals Cr, Fe and Co too low in energy beside many of their compounds, so one that has been made can seem unstable, most of all where that element is among its competing phases.", "r²SCAN can give a metal moments that are too large, or that the real one lacks, and can choose the wrong order."], "values": {"mean_surface_energy_J_per_m2": 2.33, "work_function_eV": [4.35, 4.24], "mean_tensile_surface_stress_averaged_over_directions_N_per_m": 2.0, "outer_atoms_move_out_from_slab_middle_A": [{"Fe": -0.02}, {"Cr": 0.07, "Rh": -0.11}], "moment_within_spheres_of_topmost_atoms_μB": [{"Fe": 3.08, "Cr": 3.13, "Rh": 0.4}, {"Fe": 3.01, "Cr": 3.51, "Rh": 0.54}], "their_moment_within_spheres_in_the_crystal_μB": [{"Fe": 2.99, "Cr": 3.09, "Rh": 0.43}, {"Fe": 2.99, "Cr": 3.09, "Rh": 0.43}]}, "structure": {"cell": {"a": 3.722, "c": 7.489}, "sites": [["Cr", "2a", 0, 0, 0], ["Fe", "4d", 0, 0.5, 0.25], ["Rh", "2b", 0, 0, 0.5]], "relaxed_in": "r²SCAN", "starting_structure": "a calculated one from the Alexandria database", "slab": {"atoms": 12, "thickness_A": 11.2, "surface_cell": {"a": 3.72, "b": 3.72, "gamma": 90.0}}}, "ground_state": {"method": "r²SCAN", "program": "dft", "energy_above_hull_meV_per_atom": 102, "magnetic_order": "ferrimagnetic"}, "run_times": {"this_property": ["The learned potential PET-OMat, first guess at the structure, which DFT may not use (4 atoms): 8 s on 4 vCPUs (Intel Xeon).", "The learned potential PET-OMat, screening and relaxations of candidate slabs, 3 runs (at most 96 atoms): from 20 s (1 face) to 82 s (13 faces) on 16 vCPUs, summing to 2.0 min.", "r²SCAN relaxation in a fixed cell, 4 runs (spin-polarised, cell with vacuum): from 85 s (12 atoms, 100 k-points, 5 steps) to 13 min (32 atoms, 50 k-points, 5 steps) on 16 vCPUs, summing to 23 min.", "r²SCAN single point, 5 runs (spin-polarised): from 61 s (12 atoms, 225 k-points, cell with vacuum) to 3.6 min (32 atoms, 105 k-points, cell with vacuum) on 16 vCPUs, summing to 11 min.", "r²SCAN single point, 3 runs (4 atoms, spin-polarised): from 2.3 min (4,050 k-points) to 13 min (4,092 k-points) on 4 vCPUs, summing to 21 min.", "Together these used 11 vCPU-hours.", "These runs were for 4 cuts of its faces together."]}}